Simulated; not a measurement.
{"formula": "TaNSe", "space_group": "R-3m", "property": "effective masses", "method": {"name": "r²SCAN+rVV10 without spin–orbit coupling or phonons, as the bare bands' conductivity masses, averaged over each edge's carriers at 300 K", "program": "The DFT code and BoltzTraP2 26.3.1"}, "notes": ["A carrier's mass is the harmonic mean over directions.", "The distance to the next band is the least at one k-point, among the states within 0.1 eV of the edge.", "Spin–orbit coupling on its heavy atoms can change the masses markedly.", "Spin–orbit coupling splits a degenerate valence top, and can make the holes' density-of-states mass lighter.", "Coordinates of k are in the reciprocal axes of the conventional cell.", "The remaining notes are on the crystal's structure and ground state.", "With spin–orbit coupling a gap in r²SCAN+rVV10 is usually too narrow, so it needn't be nearer the real one than the gap without."], "caution": "Some of these results are doubtful; see the notes after them.", "structure": {"cell": {"a": 3.47, "c": 28.501}, "sites": [["Ta", "6c", 0, 0, 0.1189], ["N", "6c", 0, 0, 0.1945], ["Se", "6c", 0, 0, 0.3905]], "relaxed_in": "r²SCAN+rVV10", "starting_structure": "a calculated one from the Alexandria database"}, "values": {"electron_mass_mₑ": 1.4, "electron_masses_by_direction_mₑ": {"in the ab plane": 1.3, "along c": 1.9}, "electron_density_of_states_mass_mₑ": 4.2, "effective_density_of_conduction_states_at_300_K_per_cm3": 2.2e+20, "conduction_bottom_at": "near k = (0.29, 0.29, 0)", "distance_to_the_next_conduction_band_eV": 0.5, "hole_mass_mₑ": 0.46, "hole_masses_by_direction_mₑ": {"in the ab plane": 0.32, "along c": 6.1}, "hole_density_of_states_mass_mₑ": 1.2, "effective_density_of_valence_states_at_300_K_per_cm3": 3.5e+19, "valence_top_at": "zone-boundary point k = (0, 0, 1.5)", "distance_to_the_next_valence_band_eV": 0.0}, "ground_state": {"method": "r²SCAN+rVV10", "program": "dft", "energy_above_hull_meV_per_atom": 0, "magnetic_order": "none"}, "notes_on_the_results": {"notes": ["Two bands meet at the valence top, to within 5 meV.", "The gap of these bands, 0.20 eV, is well under HSE06's with spin–orbit coupling, 0.38, so their edges may be other states than the real ones, or have other shapes.", "The remaining notes are on the crystal's structure and ground state.", "The crystal's relaxation moved far from the starting structure.", "In r²SCAN+rVV10, a gap as narrow as this crystal's is often half the real one, or less.", "Spin–orbit coupling takes the ground state's density of states at the Fermi level from 0.00 to 0.05 per eV per atom."], "on_the_method": {"known_error": "These bands' gap is far from HSE06's, which our tests don't cover, and a light band's mass can then be off by a factor of two or more."}}, "run_times": {"this_property": ["r²SCAN+rVV10 single point with band energies, 4 runs (6 atoms, 338 k-points): from 7 s (bands at 1 k-point) to 15 s (bands at 200 k-points) on 4 vCPUs (AMD EPYC), summing to 39 s.", "r²SCAN+rVV10 single point with band energies, 3 runs (6 atoms, 338 k-points): from 7 s to 10 s (both of those: bands at 320 k-points) on 16 vCPUs (AMD EPYC), summing to 25 s.", "BoltzTraP2, band interpolation and Boltzmann transport (6 atoms, 4 bands, 538 irreducible k-points): 57 s on 4 vCPUs (AMD EPYC).", "Together these used 13 vCPU-minutes."]}}